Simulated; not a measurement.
{"formula": "TiIr4Al5", "space_group": "P4/mmm", "property": "magnetic ground state among collinear orders", "method": {"name": "r²SCAN", "program": "dft", "known_error": "On metals with no moment on V to Ni or in an f shell in our tests, it told rightly whether a magnet has a net moment or is an antiferromagnet in 4 of 7, gave moments to 7 of 18 that have no magnetic order, and made weak magnets' moments several times too large. Its competing phases and elements may have used any of our builds. Put on one zero, their energies agreed within 0.13 meV per atom in nine of ten, but about one magnetic run in fifty ended in another state."}, "notes": ["The moments are spins alone, and a site's is that within a sphere whose radius is about 0.4 of its atom's shortest bond.", "The values with spin–orbit coupling rest on a further run, with no atom moved and the spins started along c. All the others leave it out."], "caution": "Some of these results are doubtful; see the notes after them.", "values": {"magnetic_order": "antiferromagnetic", "kind_of_order_is_decided_in_this_method": true, "net_moment_μB_per_formula_unit": 0.0, "site_moments_μB": {"Ti": [0.49, -0.49]}, "with_spin_orbit": {"sizes_of_spin_moments_μB": {"Ti": 0.46}}, "without_it_on_the_same_k_points": {"sizes_of_spin_moments_μB": {"Ti": 0.48}}, "list_of_orders": [{"order": "the ground state's order (spins opposed in all of the Ti–Ti pairs at 2.95 Å and all at 16.02 Å)", "energy_meV_per_magnetic_atom": -5.7}, {"order": "spins opposed in all of the Ti–Ti pairs at 2.95 Å and none at 16.02 Å", "energy_meV_per_magnetic_atom": -5.3}, {"order": "no moments", "energy_meV_per_magnetic_atom": 0}]}, "structure": {"cell": {"a": 2.954, "c": 16.024}, "sites": [["Ti", "1a", 0, 0, 0], ["Ir", "2g", 0, 0, 0.2151], ["Ir", "2g", 0, 0, 0.4055], ["Al", "1d", 0.5, 0.5, 0.5], ["Al", "2h", 0.5, 0.5, 0.1188], ["Al", "2h", 0.5, 0.5, 0.3091]], "relaxed_in": "r²SCAN", "starting_structure": "a calculated one from the Alexandria database"}, "ground_state": {"method": "r²SCAN", "program": "dft", "energy_above_hull_meV_per_atom": 63}, "notes_on_the_results": {"notes": ["By their coarse meshes of k-points, the list's energies can be several meV off.", "Spins are opposed in all of the Ti–Ti pairs at 2.95 Å and in none at 4.18 Å. The spins form alternating (111) layers, 2.1 Å apart. Only some starts reach its moments, and DFT often gives such a metal moments that the real one lacks, so this one's may not be real.", "This is the lowest state found from nine collinear starts. The list's distances and energies, per Ti, are from rougher runs with fewer k-points, on the structure relaxed from parallel spins. With the full k-points, and relaxed only where that promised a gain, this state lies 7.2 meV per Ti below the state without moments. Relaxing this order promised next to no gain, so its structure is the one to which the parallel start relaxed."]}}